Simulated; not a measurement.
{"formula": "Ti3Pd4As4", "space_group": "I-42m", "property": "refractive index and optical absorption", "method": {"name": "r²SCAN by independent particles, moved to HSE06's gap, without excitons, local fields, phonons or spin–orbit coupling", "program": "dft", "known_error": "In our tests on 54 crystals with direct gaps over 1.2 eV, it missed the refractive index measured below the gap by 3% on average, while Abbe numbers were about a quarter too high, and absorption near the edge was often only half the measured."}, "notes": ["The onsets share the error of HSE06's gap. In our tests on nine compounds of Pd, Pt or Ir without moments, none an oxide, fluoride or chloride, HSE06 missed the measured gap by 0.3 eV on average, either way."], "caution": "The crystal's structure or ground state is in some doubt; see the notes after the results.", "values": {"refractive_index_at_long_wavelengths": 4.2, "electronic_permittivity": 17.7, "refractive_index_at_589_nm": 6.13, "refractive_index_at_589_nm_by_polarisation": {"across c": 6.08, "along c": 6.24}, "birefringence_at_long_wavelengths": 0.048, "birefringence_at_589_nm": 0.159, "abbe_number": null, "onset_of_direct_absorption_at_1_per_μm_eV": 1.54, "onset_above_band_gap_eV": 0.4, "onset_of_direct_absorption_at_10_per_μm_eV": 1.81, "direct_absorption_at_589_nm_per_μm": 55, "efficiency_of_an_ideal_solar_cell_0.5_μm_thick_by_direct_absorption_percent": 22.6}, "structure": {"cell": {"a": 5.939, "c": 11.548}, "sites": [["Ti", "2a", 0, 0, 0], ["Ti", "4d", 0, 0.5, 0.25], ["Pd", "8i", 0.2437, 0.2437, 0.1282], ["As", "4c", 0, 0.5, 0], ["As", "4e", 0, 0, 0.256]], "relaxed_in": "r²SCAN", "starting_structure": "a calculated one from the Open Quantum Materials Database"}, "ground_state": {"method": "r²SCAN", "program": "dft", "energy_above_hull_meV_per_atom": 80, "magnetic_order": "none"}, "notes_on_the_results": {"notes": ["Every transition is moved up by 0.36 eV, which makes the least direct gap 1.29 eV, as in HSE06. The band gap in HSE06 is 1.14 eV, and without phonons nothing is absorbed between the two.", "The transition across r²SCAN's least direct gap, at Γ, is forbidden or nearly so: its Kane energy 2|p|²/m is under 0.01 eV. The first transition at that point whose mean Kane energy is 1 eV or more lies 0.60 eV higher.", "Some polarisation reaches 1 per μm at 1.51 eV, and at 1.62 eV all of them do, a spread of 0.11 eV. By axis, it is first reached at 1.51 eV across c and 1.62 eV along c.", "Up to 8 eV, the mean ε₂, smoothed by 0.1 eV, has peaks of 33 at 2.3 eV and 8.9 at 5.4 eV.", "Light of 589 nm lies above the direct gap, so the index there is the real part of a complex one, which we haven't tested and which can change fast with the wavelength. The mean index doesn't rise from 656 nm to 486, where it is 6.39 and 3.90, so it has no Abbe number.", "Sunlight (AM1.5G) offers 42.9 mA/cm² above the band gap of 1.14 eV, of which a film 500 nm thick on a mirror, with no reflection at its front, absorbs 29.4 by direct transitions. With only the radiative loss of a perfect absorber with that gap, a film's efficiency would be 22.6%.", "The remaining notes are on the crystal's structure and ground state.", "Another structure of this formula, one from OQMD in space group Pm, lies 78 meV per atom below the crystal.", "At its size, the gap in r²SCAN is typically 20 to 40% too narrow, by our tests, and can be under half the real one."]}, "run_times": {"this_property": ["HSE06 single point with band energies (11 atoms, 75 k-points, bands at 5 k-points): 38 s on 16 vCPUs (AMD EPYC).", "r²SCAN single point with independent-particle optics (11 atoms, 147 k-points, 160 bands, k·p interpolation between the k-points): 77 s on 4 vCPUs (AMD EPYC).", "r²SCAN single point with independent-particle optics (11 atoms, 147 k-points, 1 k-point for the optics, 51 empty bands): 26 s on 4 vCPUs (AMD EPYC).", "Together these used 17 vCPU-minutes."]}}